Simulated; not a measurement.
{"formula": "NiTiTe2", "space_group": "Pmna", "property": "a calculation that gave no result", "of": {"calculation": "a core-hole calculation", "settings": {"element": "Ti", "functional": "hse06"}}, "method": {"name": "a core-hole calculation in HSE06, for the crystal as relaxed in r²SCAN+rVV10", "program": "dft"}, "structure": {"cell": {"a": 7.829, "b": 7.278, "c": 6.374}, "sites": [["Ni", "4h", 0, 0.119, 0.1386], ["Ti", "4e", 0.2849, 0, 0], ["Te", "4g", 0.25, 0.3134, 0.25], ["Te", "4h", 0, 0.2134, 0.7477]], "relaxed_in": "r²SCAN+rVV10", "starting_structure": "a calculated one from the Open Quantum Materials Database"}, "ground_state": {"method": "r²SCAN+rVV10", "program": "dft", "energy_above_hull_meV_per_atom": 0, "magnetic_order": "none"}, "notes_on_the_results": {"notes": ["The DFT code gave no binding energy, since with the hole the supercell's moments or occupations changed by more than it allows for a hole."]}, "run_times": {"this_calculation": ["HSE06 single point (16 atoms, 90 k-points): 81 s on 16 vCPUs (Intel Xeon).", "HSE06 ΔSCF core-level binding energy from a ground state and a spin-polarised core-hole run, with its final state rejected (32 atoms, 45 k-points): 2.6 h on 32 vCPUs (Intel Xeon).", "Together these used 83 vCPU-hours."]}}